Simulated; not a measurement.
{"formula": "Y2BeO4", "space_group": "Pnma", "property": "relaxed structure and formation energy", "method": {"name": "r²SCAN", "program": "dft", "known_error": "On oxides and halides in our tests, it missed measured formation enthalpies by 0.07 eV per atom and volumes by 1% on average. Its competing phases and elements may have used any of our builds. Put on one zero, their energies agreed within 0.13 meV per atom in nine of ten, but about one magnetic run in fifty ended in another state."}, "notes": ["A learned potential took the relaxation's first steps, and DFT finished it. No distortion of lower symmetry was looked for, except any that an order of spins or orbitals brings, so the crystal may be unstable against one.", "The hull is built from a list of measured and predicted phases of these elements, in the same method. Most of those were relaxed by a learned potential and then loosely by DFT, which in a few left the potential's cell as it was.", "In our tests the cohesive energies of 22 transition metals missed by 0.4 eV per atom on average, and a compound carries its elements' errors in proportion.", "A label such as Y1 counts that element's sites, in the structure's order.", "The formation energy is relative to hcp Y (ferromagnetic in r²SCAN, unlike the real metal; the moments lower that metal by about 40 meV per Y atom), hcp Be and O₂ molecules.", "Our list of phases has no other structure of this formula, so none was compared.", "The gap in r²SCAN is typically 20 to 30% too narrow, by our tests."], "structure": {"cell": {"a": 10.402, "b": 3.535, "c": 9.884}, "sites": [["Y", "4c", 0.0902, 0.25, 0.1769], ["Y", "4c", 0.1165, 0.25, 0.5887], ["Be", "4c", 0.1951, 0.25, 0.8741], ["O", "4c", 0.0142, 0.25, 0.3853], ["O", "4c", 0.0467, 0.25, 0.8511], ["O", "4c", 0.2502, 0.25, 0.0176], ["O", "4c", 0.279, 0.25, 0.7446]], "relaxed_in": "r²SCAN", "before_relaxation": {"source": "a measured one from the Crystallography Open Database", "space_group": "Pnma", "cell": {"a": 10.4, "b": 3.531, "c": 9.899}, "sites": [["Y", "4c", 0.0903, 0.25, 0.1766], ["Y", "4c", 0.1174, 0.25, 0.5863], ["Be", "4c", 0.1937, 0.25, 0.8733], ["O", "4c", 0.013, 0.25, 0.3848], ["O", "4c", 0.0445, 0.25, 0.8534], ["O", "4c", 0.2496, 0.25, 0.0184], ["O", "4c", 0.277, 0.25, 0.7436]]}}, "values": {"formation_energy_eV_per_atom": -3.587, "energy_above_hull_meV_per_atom": 29, "cohesive_energy_eV_per_atom": 6.93, "band_gap_eV": 4.73, "gap_is_direct": true, "least_direct_gap_eV": 4.73, "density_g_per_cm3": 4.58, "volume_Å3_per_atom": 12.98, "magnetic_order": "none", "dimensions_of_bonding": 3, "is_polar": false, "nearest_neighbours_Å": {"Be–O": 1.53, "Y–O": 2.21}, "neighbours": {"Y1": "6 O (1 at 2.21, 3 at 2.29 and 2 at 2.33 Å) [YO₆ octahedron, angles 77 to 112°]", "Y2": "7 O (6 at 2.24 to 2.35 and 1 at 2.69 Å)", "Be": "3 O (1 at 1.53, 1 at 1.55 and 1 at 1.56 Å) [BeO₃ trigonal plane]", "O1": "4 Y (1 at 2.21, 2 at 2.24 and 1 at 2.27 Å)", "O2": "1 Be at 1.56 Å and 3 Y (2 at 2.29 and 1 at 2.69 Å)", "O3 and O4": "1 Be at 1.53 to 1.55 Å and 3 Y at 2.29 to 2.35 Å"}, "shortest_distances_of_other_pairs_Å": {"Y–Be": 2.94, "Y–Y": 3.48, "Be–Be": 3.54}, "lowest_mixture_of_other_formulas": [{"formula": "Y2O3", "space_group": "Ia-3", "share_of_atoms": 0.714, "formation_energy_eV_per_atom": -3.871, "structure_is_from": "the Materials Project"}, {"formula": "BeO", "space_group": "P6_3mc", "share_of_atoms": 0.286, "formation_energy_eV_per_atom": -2.978, "structure_is_from": "the Materials Project"}], "energy_above_that_mixture_meV_per_atom": 29}, "measured": ["Measured at an unlisted temperature: a = 10.400 Å, b = 3.531 Å and c = 9.899 Å (Harris and Yakel, Acta Crystallographica 22, 354, 1967; COD 2310401). The relaxed volume is the same. In the measured cell, the relaxed fractional coordinates put every atom within 0.04 Å of its measured place.", "Measured: volume 12.98 Å³/atom (diffraction)."], "notes_on_the_results": {"notes": ["Through its 6 O, Y1 shares edges with 6 Y, and corners with 1 Y (Y–O–Y 131°) and 5 Be. Through its 7 O, Y2 shares edges with 8 Y and 1 Be, and corners with 1 Y and 2 Be. Through its 3 O, Be shares an edge with 1 Y, and corners with 7 Y.", "The relaxed crystal is itself among the listed phases, one from the Materials Project, and the Materials Project or the COD lists a sample in its space group.", "No moments survive from a start with parallel spins.", "The band gap is direct, at Γ."]}, "run_times": {"relaxation_and_ground_state": ["The learned potential PET-MAD, first guess at the structure, which DFT may not use (28 atoms): 13 s on 4 vCPUs (AMD EPYC).", "r²SCAN single point (28 atoms, 32 k-points, spin-polarised): 29 s on 4 vCPUs (AMD EPYC).", "r²SCAN single point (28 atoms, 108 k-points): 8 s on 16 vCPUs (AMD EPYC).", "r²SCAN relaxation (28 atoms, 32 k-points, 5 steps): 9 s on 16 vCPUs (AMD EPYC).", "r²SCAN single point with band energies (28 atoms, 32 k-points, bands at 66 k-points): 15 s on 16 vCPUs (AMD EPYC).", "r²SCAN single point with band energies (28 atoms, 32 k-points, bands at 4 k-points): 20 s on 4 vCPUs (AMD EPYC).", "Together these used 13 vCPU-minutes."]}}